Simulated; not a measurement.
{"formula": "Y2WCrC3", "space_group": "Cm", "property": "orbital make-up of the electronic states", "method": {"name": "r²SCAN, with Löwdin's projections of the states", "program": "our DFT code", "known_error": "In our tests on 61 crystals, our DFT code and VASP agreed within 0.05 eV on a centre and 1 point on a share nine times in ten, but another choice of orbitals often changes a share by 10 to 60% of itself, and typically moves a centre by 0.1 eV, or by 0.3 for an early metal's d and 0.7 for a metal's p."}, "notes": ["Our DFT code projects the states on free atoms' orbitals, made orthogonal by Löwdin's method, and our own script averages over energy, so counts and shares are approximate.", "A shell's centre is the mean energy of the middle 80% of its filled states, over all its element's atoms, and its marks are the means around their 10% and 90% points. Its count includes its share of the bonds, so a formally empty shell has one too.", "Energies are from the Fermi level, and states are counted down to −17 eV. A shell may have gaps between its marks, so its centre is a mean and needn't be a level. Weight in a distant band can pull a mark far out, and the centre too.", "Densities of states are of both spins, and are converged to about 5%, except beside narrow peaks and in dips. Those at the Fermi level are averaged over about 0.1 eV, so beside a steep edge they take in its tail.", "The rest of the states lies in shells that aren't named, such as most elements' outer s, or in no orbital, as between the atoms. Most metals' empty p shells aren't projected on, so their neighbours' counts and shares take in part of that weight.", "The d shell of Y is wide enough to take in part of the neighbours' states, so its weight in the filled states and at the Fermi level can be too high.", "These states are calculated without spin–orbit coupling, which would split W 5d.", "The remaining notes are on the crystal's structure and ground state.", "r²SCAN puts the magnetic metals Cr, Fe and Co too low in energy beside many of their compounds, so one that has been made can seem unstable, most of all where that element is among its competing phases.", "r²SCAN can give a metal moments that are too large, or that the real one lacks, and can choose the wrong order."], "values": {"filled_shells": {"Y 4d": {"electrons_per_atom": 2.0, "centre_eV": null, "lower_mark_eV": null, "upper_mark_eV": -0.6}, "W 5d": {"electrons_per_atom": 4.7, "centre_eV": null, "lower_mark_eV": null, "upper_mark_eV": -0.7}, "Cr 3d": {"electrons_per_atom": 5.0, "centre_eV": -2.54, "lower_mark_eV": -6.3, "upper_mark_eV": -0.4}, "C 2p": {"electrons_per_atom": 3.3, "centre_eV": -3.72, "lower_mark_eV": -5.4, "upper_mark_eV": -1.9}}, "states_at_the_fermi_level_per_eV_per_atom": 0.42, "mean_states_per_eV_per_atom_in_ranges_from_the_fermi_level": {"−1.5 to 0 eV": 0.53, "−0.3 to 0 eV": 0.4, "0 to 0.3 eV": 0.39, "0 to 1.5 eV": 0.47}, "shares_at_the_fermi_level_percent": {"Cr 3d": 38, "Y 4d": 26, "W 5d": 19, "C 2p": 12, "the rest": 5}, "states_at_the_fermi_level_per_eV_per_atom_of_its_element": {"Y 4d": 0.39, "W 5d": 0.55, "Cr 3d": 1.13, "C 2p": 0.12}}, "structure": {"cell": {"a": 10.912, "b": 3.397, "c": 5.625, "beta": 106.48}, "sites": [["Y", "2a", 0, 0, 0], ["Y", "2a", 0.2162, 0, 0.64], ["W", "2a", 0.4524, 0, 0.4389], ["Cr", "2a", 0.7608, 0, 0.2056], ["C", "2a", 0.3191, 0, 0.0892], ["C", "2a", 0.6092, 0, 0.3172], ["C", "2a", 0.8792, 0, 0.5588]], "relaxed_in": "r²SCAN", "starting_structure": "a calculated one from the Open Quantum Materials Database"}, "ground_state": {"method": "r²SCAN", "program": "our DFT code", "energy_above_hull_meV_per_atom": 40, "magnetic_order": "ferromagnetic"}, "notes_on_the_results": {"notes": ["Part of Y 4d lies far down, among the s bands, which pull its lower mark down to −9.4 eV, and can pull its centre too, which comes out at −3.08 eV, so neither is given as a value.", "Part of W 5d lies far down, among the s bands, which pull its lower mark down to −8.7 eV, and can pull its centre too, which comes out at −3.74 eV, so neither is given as a value.", "Within 1.5 eV of the Fermi level the density of states, per eV and atom and averaged over about 0.1 eV, is highest (0.79) at −1.20 eV. It stays above half of that from −1.53 to −0.18 eV, which reaches beyond those 1.5 eV. Within 1.5 eV of the Fermi level it is lowest (0.33) at +0.30 eV."]}, "run_times": {"this_property": ["Our DFT code, r²SCAN single point with density of states (7 atoms, 847 k-points, 4,800-point k-mesh for the density of states, spin-polarised): 6.1 min on 16 vCPUs (Intel Xeon)."]}}